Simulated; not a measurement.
{"formula": "Au3Bi", "space_group": "Pmmn", "property": "band gap", "method": {"name": "HSE06, without phonons or spin–orbit coupling, but for the values that name the coupling", "program": "dft", "known_error": "In our tests HSE06 closed several narrow gaps, of up to 0.3 eV, and an optical one of 0.75 eV. A zero can also be false where the real crystal has a lower symmetry."}, "structure": {"origin_choice": 2, "cell": {"a": 4.534, "b": 5.971, "c": 6.212}, "sites": [["Au", "2a", 0.25, 0.25, 0.24], ["Au", "4e", 0.25, 0.0056, 0.6463], ["Bi", "2b", 0.25, 0.75, 0.1146]], "relaxed_in": "r²SCAN", "starting_structure": "a calculated one, made by putting other elements into a structure from the Materials Project or the Crystallography Open Database and relaxing it with the learned potential PET-OMat"}, "values": {"band_gap_eV": 0.0, "band_gap_with_spin_orbit_eV": 0.0}, "ground_state": {"method": "r²SCAN", "program": "dft", "energy_above_hull_meV_per_atom": 48, "band_gap_eV": 0.0, "band_gap_with_spin_orbit_eV": 0.0, "magnetic_order": "none"}, "notes_on_the_results": {"notes": ["When HSE06 is made self-consistent with spin–orbit coupling, there is still no gap."]}, "run_times": {"this_property": ["HSE06 single point with band energies (8 atoms, 108 k-points, bands at 7 k-points): 31 s on 16 vCPUs (AMD EPYC).", "r²SCAN+SOC single point with band energies (8 atoms, 160 k-points, with a search for the band edges over many further k-points): 11 s on 16 vCPUs (AMD EPYC).", "HSE06+SOC single point with band energies (8 atoms, 108 k-points, bands at 4 k-points): 3.8 min on 32 vCPUs (AMD EPYC).", "Together these used 2.2 vCPU-hours."]}}